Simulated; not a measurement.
{"formula": "Ni2(SeO3)(SeO4)", "space_group": "Cm", "property": "magnetic ground state among collinear orders", "method": {"name": "r²SCAN+U+rVV10 (U = 2.4 eV on Ni)", "program": "dft", "known_error": "On oxides and halides with a U in our tests, it told rightly whether a magnet has a net moment or is an antiferromagnet in 158 of 184, missed measured ordered moments by 0.3 μB on average, and gave an order to 10 of 11 that really have none. Its competing phases and elements may have used any of our builds. Put on one zero, their energies agreed within 0.13 meV per atom in nine of ten, but about one magnetic run in fifty ended in another state."}, "notes": ["The moments are spins alone, and a site's is that within a sphere whose radius is about 0.4 of its atom's shortest bond.", "In our tests on oxides of divalent Mn or Ni, the gap in r²SCAN with a U was mostly too narrow, by up to 1.8 eV."], "caution": "Some of these results are doubtful; see the notes after them.", "structure": {"cell": {"a": 5.786, "b": 8.47, "c": 6.969, "beta": 94.07}, "sites": [["Ni", "4b", 0, 0.1882, 0], ["Se", "2a", 0.2399, 0, 0.2815], ["Se", "2a", 0.755, 0, 0.7218], ["O", "2a", 0.041, 0, 0.7846], ["O", "2a", 0.6744, 0, 0.498], ["O", "2a", 0.9586, 0, 0.1792], ["O", "4b", 0.1822, 0.3361, 0.8378], ["O", "4b", 0.3143, 0.1614, 0.1509]], "relaxed_in": "r²SCAN+U+rVV10 (U = 2.4 eV on Ni)", "starting_structure": "a calculated one from the Alexandria database"}, "values": {"magnetic_order": "antiferromagnetic", "kind_of_order_is_decided_in_this_method": true, "net_moment_μB_per_formula_unit": 0.0, "site_moments_μB": {"Ni": [1.69, -1.69]}, "list_of_orders": [{"order": "spins opposed in all of the Ni–Ni pairs at 3.06 Å, all at 3.18 Å and all at 7.03 Å", "energy_meV_per_magnetic_atom": -5.3}, {"order": "the ground state's order (spins opposed in all of the Ni–Ni pairs at 3.06 Å, all at 3.18 Å and none at 7.03 Å)", "energy_meV_per_magnetic_atom": -5.2}, {"order": "spins opposed in all of the Ni–Ni pairs at 3.06 Å, none at 3.18 Å and none at 7.03 Å", "energy_meV_per_magnetic_atom": -4.9}, {"order": "spins opposed in all of the Ni–Ni pairs at 3.06 Å, none at 3.18 Å and all at 7.03 Å", "energy_meV_per_magnetic_atom": -4.8}, {"order": "parallel spins", "energy_meV_per_magnetic_atom": 0}]}, "ground_state": {"method": "r²SCAN+U+rVV10", "program": "dft", "energy_above_hull_meV_per_atom": 147}, "notes_on_the_results": {"notes": ["By their coarse meshes of k-points, the list's energies can be several meV off.", "In a separate calculation of its elastic constants at 0 K, a strain lowered the structure's energy, so it came out mechanically unstable. These values are for it undistorted.", "Spins are opposed in all of the Ni–Ni pairs at 3.08 Å and in all at 3.19 Å. The spins form alternating (110) layers, 1.8 to 3.0 Å apart.", "This is the lowest state found from 11 collinear starts. The list's distances and energies, per Ni, are from rougher runs with fewer k-points, on the structure relaxed from parallel spins. With the two compared states relaxed and with the full k-points, this state lies 5.9 meV per Ni below parallel spins. The list leaves out further states, from −3.8 up."]}}